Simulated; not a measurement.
{"series": "A molecule parts over two of the surface's atoms (the proton's relay: none; the surface: hydroxylated α-Al₂O₃(0001), with 5.1 terminal OH and 5.1 bridging OH per nm²; the atoms to which its halves are drawn: Al and OH)", "what_changes": "the etchant", "about": "These values are gathered from the members' own records, and the series may have further members that aren't given here. A pair of members is compared in the methods that have both. The methods disagree on it if two put it in opposite orders, each by more than any stated margin, and it's otherwise too close to tell if one is within that margin. Signs are counted likewise. A percentage is null where the mean size is within the margin. Agreement between methods doesn't show that they're right.", "quantities": [{"quantity": "the barrier from the lowest earlier minimum on the surface to the saddle, in eV", "methods_and_checks": ["Plane-wave PAW DFT on slabs in VASP 6.6.1, with no zero-point terms. A learned potential proposed the structures, r²SCAN+rVV10 converged them, and any other method is a single point on those. This sort of step hasn't been checked against measurements. Where 17 saddles from the same search were set against experiments, mostly for small molecules on silicon and metals, r²SCAN+rVV10's energy from the gas was off by 0.38 eV on average (70% of their mean size), and too low in 16. These checks, and any counts of repeated searches, are from calculations in our DFT code, another code. The quickest 26 of 28 steps that were searched afresh in both codes had the same sort of outcome, though in one a search found only a part of the path. Their r²SCAN+rVV10 barriers and other energies differed by a mean 0.018 eV (under 2%), and by at most 0.05 eV but for two reaction energies (0.13 and 0.28 eV), whose searches probably found different products. The other 2 weren't compared. RPBE has no dispersion term, so can put a state that dispersion binds, as it does a large adsorbed molecule, far too high. The methods' agreement is therefore also counted without it."], "members": [{"member": "HBr", "note": "Its own record lists a doubt. Its path starts with one bond already parted, for which no saddle was located.", "r²SCAN+rVV10": 0.1, "HSE06-D3(BJ)": 0.1, "rev-vdW-DF2": 0.08, "RPBE": 0.15}, {"member": "HCl", "note": "Its own record lists a doubt. Its path starts with one bond already parted, for which no saddle was located.", "r²SCAN+rVV10": 0.05, "HSE06-D3(BJ)": 0.05, "rev-vdW-DF2": 0.05, "RPBE": 0.05}, {"member": "HI", "note": "Its own record lists a doubt. Its path starts with one bond already parted, for which no saddle was located. Its saddle is very loose, or another motion's.", "r²SCAN+rVV10": 0.02, "HSE06-D3(BJ)": 0.01, "rev-vdW-DF2": 0.02, "RPBE": 0.03}], "agreement": {"margin": 0.03, "all methods but RPBE": {"on_each_member's_sign": {"agree": 2, "disagree": 0, "too_close_to_tell": 1}, "on_each_pair's_order": {"agree": 1, "disagree": 0, "too_close_to_tell": 2}}, "all methods": {"on_each_member's_sign": {"agree": 2, "disagree": 0, "too_close_to_tell": 1}, "on_each_pair's_order": {"agree": 1, "disagree": 0, "too_close_to_tell": 2}}, "HSE06-D3(BJ) against r²SCAN+rVV10": {"on_each_member's_sign": {"agree": 2, "disagree": 0, "too_close_to_tell": 1}, "on_each_pair's_order": {"agree": 2, "disagree": 0, "too_close_to_tell": 1}, "mean_difference": -0.00333, "mean_absolute_difference_as_percent_of_the_mean_size": 5.9, "mean_absolute_difference_in_changes_between_members_as_percent_of_their_mean_size": 12.5}, "rev-vdW-DF2 against r²SCAN+rVV10": {"on_each_member's_sign": {"agree": 2, "disagree": 0, "too_close_to_tell": 1}, "on_each_pair's_order": {"agree": 1, "disagree": 0, "too_close_to_tell": 2}, "mean_difference": -0.00667, "mean_absolute_difference_as_percent_of_the_mean_size": 11.8, "mean_absolute_difference_in_changes_between_members_as_percent_of_their_mean_size": 25.0}, "RPBE against r²SCAN+rVV10": {"on_each_member's_sign": {"agree": 2, "disagree": 0, "too_close_to_tell": 1}, "on_each_pair's_order": {"agree": 2, "disagree": 0, "too_close_to_tell": 1}, "mean_difference": 0.02, "mean_absolute_difference_as_percent_of_the_mean_size": 35.3, "mean_absolute_difference_in_changes_between_members_as_percent_of_their_mean_size": 62.5}}}, {"quantity": "the largest rise on the whole way from the reactants to the products, any desorption included, in eV", "methods_and_checks": ["Plane-wave PAW DFT on slabs in VASP 6.6.1, with no zero-point terms. A learned potential proposed the structures, r²SCAN+rVV10 converged them, and any other method is a single point on those. This sort of step hasn't been checked against measurements. Where 17 saddles from the same search were set against experiments, mostly for small molecules on silicon and metals, r²SCAN+rVV10's energy from the gas was off by 0.38 eV on average (70% of their mean size), and too low in 16. These checks, and any counts of repeated searches, are from calculations in our DFT code, another code. The quickest 26 of 28 steps that were searched afresh in both codes had the same sort of outcome, though in one a search found only a part of the path. Their r²SCAN+rVV10 barriers and other energies differed by a mean 0.018 eV (under 2%), and by at most 0.05 eV but for two reaction energies (0.13 and 0.28 eV), whose searches probably found different products. The other 2 weren't compared. RPBE has no dispersion term, so can put a state that dispersion binds, as it does a large adsorbed molecule, far too high. The methods' agreement is therefore also counted without it."], "members": [{"member": "HBr", "note": "Its own record lists a doubt. Its path starts with one bond already parted, for which no saddle was located. In r²SCAN+rVV10 its surface after the step lies 0.36 eV above the lowest product found, so a better way to the gas may need up to that much less.", "r²SCAN+rVV10": 1.04, "HSE06-D3(BJ)": 0.9, "rev-vdW-DF2": 0.93, "RPBE": 0.43}, {"member": "HCl", "note": "Its own record lists a doubt. Its path starts with one bond already parted, for which no saddle was located.", "r²SCAN+rVV10": 0.87, "HSE06-D3(BJ)": 0.73, "rev-vdW-DF2": 0.78, "RPBE": 0.13}, {"member": "HI", "note": "Its own record lists a doubt. Its path starts with one bond already parted, for which no saddle was located.", "r²SCAN+rVV10": 0.84, "HSE06-D3(BJ)": 0.72, "rev-vdW-DF2": 0.76, "RPBE": 0.09}], "agreement": {"margin": 0.03, "all methods but RPBE": {"on_each_member's_sign": {"agree": 3, "disagree": 0}, "on_each_pair's_order": {"agree": 2, "disagree": 0, "too_close_to_tell": 1}}, "all methods": {"on_each_member's_sign": {"agree": 3, "disagree": 0}, "on_each_pair's_order": {"agree": 2, "disagree": 0, "too_close_to_tell": 1}}, "HSE06-D3(BJ) against r²SCAN+rVV10": {"on_each_member's_sign": {"agree": 3, "disagree": 0}, "on_each_pair's_order": {"agree": 2, "disagree": 0, "too_close_to_tell": 1}, "mean_difference": -0.133, "mean_absolute_difference_as_percent_of_the_mean_size": 14.5, "mean_absolute_difference_in_changes_between_members_as_percent_of_their_mean_size": 10.0}, "rev-vdW-DF2 against r²SCAN+rVV10": {"on_each_member's_sign": {"agree": 3, "disagree": 0}, "on_each_pair's_order": {"agree": 2, "disagree": 0, "too_close_to_tell": 1}, "mean_difference": -0.0933, "mean_absolute_difference_as_percent_of_the_mean_size": 10.2, "mean_absolute_difference_in_changes_between_members_as_percent_of_their_mean_size": 15.0}, "RPBE against r²SCAN+rVV10": {"on_each_member's_sign": {"agree": 3, "disagree": 0}, "on_each_pair's_order": {"agree": 2, "disagree": 0, "too_close_to_tell": 1}, "mean_difference": -0.7, "mean_absolute_difference_as_percent_of_the_mean_size": 76.4, "mean_absolute_difference_in_changes_between_members_as_percent_of_their_mean_size": 70.0}}}, {"quantity": "the saddle's energy from the gas, in eV", "methods_and_checks": ["Plane-wave PAW DFT on slabs in VASP 6.6.1, with no zero-point terms. A learned potential proposed the structures, r²SCAN+rVV10 converged them, and any other method is a single point on those. This sort of step hasn't been checked against measurements. Where 17 saddles from the same search were set against experiments, mostly for small molecules on silicon and metals, r²SCAN+rVV10's energy from the gas was off by 0.38 eV on average (70% of their mean size), and too low in 16. These checks, and any counts of repeated searches, are from calculations in our DFT code, another code. The quickest 26 of 28 steps that were searched afresh in both codes had the same sort of outcome, though in one a search found only a part of the path. Their r²SCAN+rVV10 barriers and other energies differed by a mean 0.018 eV (under 2%), and by at most 0.05 eV but for two reaction energies (0.13 and 0.28 eV), whose searches probably found different products. The other 2 weren't compared. RPBE has no dispersion term, so can put a state that dispersion binds, as it does a large adsorbed molecule, far too high. The methods' agreement is therefore also counted without it."], "members": [{"member": "HBr", "note": "Its own record lists a doubt. Its path starts with one bond already parted, for which no saddle was located.", "r²SCAN+rVV10": -0.88, "HSE06-D3(BJ)": -0.91, "rev-vdW-DF2": -0.82, "RPBE": -0.18}, {"member": "HCl", "note": "Its own record lists a doubt. Its path starts with one bond already parted, for which no saddle was located.", "r²SCAN+rVV10": -0.75, "HSE06-D3(BJ)": -0.73, "rev-vdW-DF2": -0.69, "RPBE": -0.1}, {"member": "HI", "note": "Its own record lists a doubt. Its path starts with one bond already parted, for which no saddle was located. Its saddle is very loose, or another motion's.", "r²SCAN+rVV10": -0.84, "HSE06-D3(BJ)": -0.95, "rev-vdW-DF2": -0.78, "RPBE": -0.07}], "agreement": {"margin": 0.03, "all methods but RPBE": {"on_each_member's_sign": {"agree": 3, "disagree": 0}, "on_each_pair's_order": {"agree": 2, "disagree": 1}}, "all methods": {"on_each_member's_sign": {"agree": 3, "disagree": 0}, "on_each_pair's_order": {"agree": 1, "disagree": 1, "too_close_to_tell": 1}}, "HSE06-D3(BJ) against r²SCAN+rVV10": {"on_each_member's_sign": {"agree": 3, "disagree": 0}, "on_each_pair's_order": {"agree": 2, "disagree": 1}, "mean_difference": -0.04, "mean_absolute_difference_as_percent_of_the_mean_size": 6.5, "mean_absolute_difference_in_changes_between_members_as_percent_of_their_mean_size": 100.0}, "rev-vdW-DF2 against r²SCAN+rVV10": {"on_each_member's_sign": {"agree": 3, "disagree": 0}, "on_each_pair's_order": {"agree": 3, "disagree": 0}, "mean_difference": 0.06, "mean_absolute_difference_as_percent_of_the_mean_size": 7.3, "mean_absolute_difference_in_changes_between_members_as_percent_of_their_mean_size": 0.0}, "RPBE against r²SCAN+rVV10": {"on_each_member's_sign": {"agree": 3, "disagree": 0}, "on_each_pair's_order": {"agree": 2, "disagree": 0, "too_close_to_tell": 1}, "mean_difference": 0.707, "mean_absolute_difference_as_percent_of_the_mean_size": 85.8, "mean_absolute_difference_in_changes_between_members_as_percent_of_their_mean_size": 92.3}}}, {"quantity": "the reaction energy, in eV", "methods_and_checks": ["Plane-wave PAW DFT on slabs in VASP 6.6.1, with no zero-point terms. A learned potential proposed the structures, r²SCAN+rVV10 converged them, and any other method is a single point on those. This sort of step hasn't been checked against measurements. Where 17 saddles from the same search were set against experiments, mostly for small molecules on silicon and metals, r²SCAN+rVV10's energy from the gas was off by 0.38 eV on average (70% of their mean size), and too low in 16. These checks, and any counts of repeated searches, are from calculations in our DFT code, another code. The quickest 26 of 28 steps that were searched afresh in both codes had the same sort of outcome, though in one a search found only a part of the path. Their r²SCAN+rVV10 barriers and other energies differed by a mean 0.018 eV (under 2%), and by at most 0.05 eV but for two reaction energies (0.13 and 0.28 eV), whose searches probably found different products. The other 2 weren't compared. RPBE has no dispersion term, so can put a state that dispersion binds, as it does a large adsorbed molecule, far too high. The methods' agreement is therefore also counted without it."], "members": [{"member": "HBr", "note": "Its own record lists a doubt. It's to the lowest product found. The path's own is +0.02 eV in r²SCAN+rVV10.", "r²SCAN+rVV10": -0.34, "HSE06-D3(BJ)": -0.5, "rev-vdW-DF2": -0.33, "RPBE": -0.27}, {"member": "HCl", "note": "Its own record lists a doubt.", "r²SCAN+rVV10": -0.33, "HSE06-D3(BJ)": -0.42, "rev-vdW-DF2": -0.31, "RPBE": -0.28}, {"member": "HI", "note": "Its own record lists a doubt.", "r²SCAN+rVV10": -0.25, "HSE06-D3(BJ)": -0.49, "rev-vdW-DF2": -0.24, "RPBE": -0.13}], "agreement": {"margin": 0.03, "all methods but RPBE": {"on_each_member's_sign": {"agree": 3, "disagree": 0}, "on_each_pair's_order": {"agree": 0, "disagree": 1, "too_close_to_tell": 2}}, "all methods": {"on_each_member's_sign": {"agree": 3, "disagree": 0}, "on_each_pair's_order": {"agree": 0, "disagree": 1, "too_close_to_tell": 2}}, "HSE06-D3(BJ) against r²SCAN+rVV10": {"on_each_member's_sign": {"agree": 3, "disagree": 0}, "on_each_pair's_order": {"agree": 0, "disagree": 1, "too_close_to_tell": 2}, "mean_difference": -0.163, "mean_absolute_difference_as_percent_of_the_mean_size": 53.3, "mean_absolute_difference_in_changes_between_members_as_percent_of_their_mean_size": 166.7}, "rev-vdW-DF2 against r²SCAN+rVV10": {"on_each_member's_sign": {"agree": 3, "disagree": 0}, "on_each_pair's_order": {"agree": 2, "disagree": 0, "too_close_to_tell": 1}, "mean_difference": 0.0133, "mean_absolute_difference_as_percent_of_the_mean_size": 4.3, "mean_absolute_difference_in_changes_between_members_as_percent_of_their_mean_size": 11.1}, "RPBE against r²SCAN+rVV10": {"on_each_member's_sign": {"agree": 3, "disagree": 0}, "on_each_pair's_order": {"agree": 2, "disagree": 0, "too_close_to_tell": 1}, "mean_difference": 0.08, "mean_absolute_difference_as_percent_of_the_mean_size": 26.1, "mean_absolute_difference_in_changes_between_members_as_percent_of_their_mean_size": 77.8}}}]}